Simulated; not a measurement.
{"formula": "Mg2CrGa3", "space_group": "Cmcm", "property": "Bader charges", "method": {"name": "r²SCAN, with Bader's analysis of the density", "program": "our DFT code", "known_error": "In our tests on over 100 crystals, our DFT code's and VASP's mean charges of an element differed by 0.01 e in the median, and by about 0.3 e at most, in perchlorates, where our DFT code's match a calculation with all the electrons."}, "notes": ["Sites are numbered by element in the order of the structure's list, and are given only where an element's atoms differ by 0.05 e or more.", "A Bader charge is not an oxidation state: in a salt it's usually smaller, and in an alloy it also counts how the atoms share the space.", "Our own script averages the atoms' charges, and gives any maximum of the density on a bond between two like atoms of a non-metal or metalloid to those atoms.", "Electrons between the atoms, as in an electride, count as an atom's unless the density has a maximum there.", "The remaining notes are on the crystal's structure and ground state.", "r²SCAN can give a metal moments that are too large, or that the real one lacks, and can choose the wrong order."], "values": {"mean_charges_e": {"Mg": 1.55, "Cr": 0.07, "Ga": -1.06}, "charges_of_unlike_sites_e": {"Ga1": -1.0, "Ga2": -1.09}, "mean_basin_volumes_Å3": {"Mg": 6.8, "Cr": 16.9, "Ga": 24.2}}, "structure": {"cell": {"a": 5.483, "b": 8.761, "c": 8.594}, "sites": [["Mg", "8f", 0, 0.3253, 0.0674], ["Cr", "4c", 0, 0.8391, 0.25], ["Ga", "4a", 0, 0, 0], ["Ga", "8g", 0.2357, 0.5863, 0.25]], "relaxed_in": "r²SCAN", "starting_structure": "a calculated one, made by putting other elements into a structure from the Materials Project or the Crystallography Open Database and relaxing it with the learned potential PET-OMat"}, "ground_state": {"method": "r²SCAN", "program": "our DFT code", "energy_above_hull_meV_per_atom": 0, "magnetic_order": "antiferromagnetic"}, "run_times": {"this_property": ["Our DFT code, r²SCAN single point with Bader charges (24 atoms, 224 k-points, spin-polarised): 48 s on 16 vCPUs (AMD EPYC)."]}}